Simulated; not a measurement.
{"formula": "Rb3HfF7", "space_group": "Cm", "property": "effective masses", "method": {"name": "r²SCAN without spin–orbit coupling or phonons, as the bare bands' conductivity masses, averaged over each edge's carriers at 300 K", "program": "The DFT code and BoltzTraP2 26.3.1", "known_error": "We have no test on bands as narrow as its holes', whose masses depend strongly on the functional, and whose real carriers often hop as small polarons, while in our tests the electrons' masses of 12 semiconductors were 8% off HSE06's."}, "notes": ["A carrier's mass is the harmonic mean over directions.", "The distance to the next band is the least at one k-point, among the states within 0.1 eV of the edge.", "A density-of-states mass gives the effective density of states at 300 K, and can lie under the conductivity mass where a band isn't parabolic.", "Values are capped at 50 mₑ. A heavier mass is only rough, and the interpolation's noise can make it far too light.", "Coordinates of k are in the reciprocal axes of the conventional cell.", "The remaining notes are on the crystal's structure and ground state.", "The gap of a halide in r²SCAN is typically 25 to 35% too narrow, by our tests."], "caution": "The crystal's structure or ground state is in some doubt; see the notes after the results.", "structure": {"cell": {"a": 8.795, "b": 8.435, "c": 7.11, "beta": 124.29}, "sites": [["Rb", "2a", 0, 0, 0], ["Rb", "4b", 0.0042, 0.2634, 0.5058], ["Hf", "2a", 0.4551, 0, 0.9722], ["F", "2a", 0.1681, 0, 0.765], ["F", "2a", 0.3711, 0, 0.1909], ["F", "2a", 0.6318, 0, 0.868], ["F", "4b", 0.1324, 0.3361, 0.212], ["F", "4b", 0.3797, 0.2057, 0.7822]], "relaxed_in": "r²SCAN", "starting_structure": "a calculated one from the Alexandria database"}, "values": {"electron_mass_mₑ": 0.61, "electron_masses_by_direction_mₑ": {"at 7° from the normal to the bc plane": 0.67, "across that direction": 0.59}, "electron_density_of_states_mass_mₑ": 0.61, "effective_density_of_conduction_states_at_300_K_per_cm3": 1.2e+19, "conduction_bottom_at": "Γ", "distance_to_the_next_conduction_band_eV": 1.2, "hole_mass_mₑ": 33, "hole_masses_by_direction_mₑ": {"along b": 24, "at 9° from a": 25, "at 9° from the normal to the ab plane": "over 50"}, "hole_density_of_states_mass_mₑ": 27, "effective_density_of_valence_states_at_300_K_per_cm3": 3.5e+21, "valence_top_at": "zone-boundary point k = (0, 0, 0.5)", "distance_to_the_next_valence_band_eV": 0.0}, "ground_state": {"method": "r²SCAN", "program": "dft", "energy_above_hull_meV_per_atom": 0, "magnetic_order": "none"}, "notes_on_the_results": {"notes": ["The valence band comes within 0.02 eV of its top at Γ too.", "Holes, whose edge lies at the zone-boundary point k = (0, 0, 0.5): 23.8 mₑ along b, 24.8 at 9° from a and 110 at 9° from the normal to the ab plane, with a harmonic mean of 32.9. Their band comes within 0.02 eV of that edge at Γ, where the gap counts as direct. Their density-of-states mass, with all bands and valleys, is 26.8 mₑ. At the edge's own wavevector, the next band lies 0.08 eV lower. Among the states within 0.1 eV of the edge, that vertical distance falls to zero.", "The remaining notes are on the crystal's structure and ground state.", "Learned potentials relaxed some other structures of this formula and put them higher, and DFT didn't calculate them, so one may still be lower."]}, "run_times": {"this_property": ["r²SCAN single point with band energies (11 atoms, 45 k-points, bands at 72 k-points): 27 s on 4 vCPUs (Intel Xeon).", "r²SCAN single point with band energies, 4 runs (11 atoms, 45 k-points): from 7 s (bands at 119 k-points) to 31 s (bands at 320 k-points) on 16 vCPUs, summing to 71 s.", "BoltzTraP2, band interpolation and Boltzmann transport (11 atoms, 7 bands, 307 irreducible k-points): 7 s on 4 vCPUs (AMD EPYC).", "Together these used 21 vCPU-minutes."]}}